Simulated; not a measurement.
{"formula": "HfB2", "space_group": "P6/mmm", "property": "dilute substitutional solute", "of": {"solute": "Cu"}, "method": {"name": "r²SCAN supercell, relaxed in a fixed cell and corrected for its strain", "program": "dft", "known_error": "In pure non-magnetic metals, plain r²SCAN missed 22 measured heats of solution by 0.13 eV on average and up to 0.5, 32 changes of volume by 0.6 Å³ and up to 3.8, with transition metals' the worst, and 18 bindings with a vacancy by 0.07 eV and up to 0.2, and all three heats at saturation were 0.3 to 0.7 eV too high; no compound was checked."}, "notes": ["One atom of Cu took the place of one of B or Hf in a supercell of 81 atoms that repeats every 9.4 Å, and the atoms were relaxed in the fixed cell. Each of two unlike sites was calculated.", "The values leave out spin–orbit coupling."], "caution": "Some of these results are doubtful; see the notes after them.", "structure": {"cell": {"a": 3.136, "c": 3.479}, "sites": [["Hf", "1a", 0, 0, 0], ["B", "2d", "1/3", "2/3", 0.5]], "relaxed_in": "r²SCAN", "starting_structure": "a measured one from the Crystallography Open Database"}, "values": {"replaces": "B", "heat_of_solution_from_its_element_eV": 0.87, "chemical_potential_of_the_replaced_atom_for_that_heat_from_its_element_eV": -1.6, "heat_of_solution_at_saturation_eV": 1.14, "change_of_volume_Å3_per_solute_atom": 9.3}, "ground_state": {"method": "r²SCAN", "program": "dft", "energy_above_hull_meV_per_atom": 0, "magnetic_order": "none"}, "notes_on_the_results": {"notes": ["Its heat of solution on B is 0.87 eV, counted from fcc Cu (space group Fm-3m). That is for the growth of the host that favours the solute most, with a chemical potential, counted from the element at 0 K, of −1.60 eV for B, in equilibrium with elemental Hf. The heat would be 1.68 eV on Hf, in the growth that favours each. So those differences needn't be site preferences. The Cu prefers the site of B to that of Hf by 4.01 eV where the host is grown poorest in B, and the site of Hf to that of B by 0.80 eV where it is poorest in Hf. At saturation the heat on B is 1.14 eV, with chemical potentials, counted from the elements at 0 K, of −0.14 eV for Cu and −1.47 eV for B, in equilibrium with solid Hf₂Cu₇ (structure by analogy) and solid Hf₇Cu₁₀ from the Materials Project. That heat depends on how stable solid Hf₂Cu₇ really is, for which only a predicted structure was used. The higher the heat at saturation, the less dissolves.", "With the Cu on B, relaxing moves the nearest atoms: 3 B by 0.13 Å outwards. The Cu stays on the site, and as nearest neighbours has 3 B at 1.94 Å. By the cell's stress and the host's bulk modulus, each atom of Cu would swell the crystal by 9.3 Å³, or 94% of a mean atom's volume. For the fixed cell's strain, 0.06 eV has been taken off its energy there. For a large misfit, larger cells changed the heats by up to 0.2 eV in our three tests, and may change them by more. The Cu has next to no moment.", "On Hf the Cu would change the volume by −1.5 Å³, and has 12 B at 2.25 to 2.79 Å.", "No site between the atoms was calculated. Each cell was relaxed again after the Cu had been pushed 0.3 Å off its place, so that no symmetry could hold it. That lowered the cell's energy by 0.03 eV for the lone Cu on Hf, and the results above are for that form. A lower form may still have been missed. Zero-point motion and the entropy of vibrations are left out."]}, "run_times": {"this_property": ["Choice of a supercell: 2 s on 16 vCPUs (Intel Xeon).", "r²SCAN single point (3 atoms, 18×18×18 k-mesh): 6 s on 4 vCPUs (Intel Xeon 6975P-C).", "r²SCAN single point, 2 runs (3 atoms, 18×18×18 k-mesh): 10 s each on 4 vCPUs (AMD EPYC).", "r²SCAN single point, 6 runs (81 atoms): from 32 s (3×3×3 k-mesh, spin-polarised) to 8.8 min (6×6×6 k-mesh) on 16 vCPUs, summing to 15 min.", "r²SCAN relaxation in a fixed cell, 7 runs (81 atoms, 3×3×3 k-mesh): from 22 s (4 steps) to 2.0 min (6 steps) on 16 vCPUs (AMD EPYC), summing to 7.3 min.", "Together these used 6.0 vCPU-hours.", "Its runs, timed or not, include those on the perfect crystal, but not any shared ones behind its elements' energies and its competing phases."]}}